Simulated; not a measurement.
{"formula": "AlSb", "space_group": "F-43m", "property": "a dopant's or impurity's charge states, levels and formation energy", "of": {"defect": "interstitial Ag"}, "series": ["Guests between the atoms in AlSb (F-43m)", "Ag between the atoms in different crystals"], "results": {"r²SCAN+rVV10": {"method": {"name": "r²SCAN+rVV10 supercell at one k-point, searched from several starting structures in PBEsol, corrected for its size, and set against HSE06's band edges, with the energies of the states that are stable or nearly so from a larger supercell of 128 atoms at four k-points", "program": "VASP 6.6.1 for the supercells and the alignment of the band edges, and our DFT code for the host's permittivities, gap in HSE06 and competing phases, with our own scripts for the search, the relaxations and the size correction", "known_error": "As it's run here, against 10 measured levels of interstitials (all in Si or Ge), this method was 0.08 eV off on average, or 7% of the gap (18% at worst), where guessing mid-gap is 27% off. Any that it didn't find in the gap (2) count as at its edge. That passed our mark. As it's run here, against 33 measured levels of 4d and 5d metals on a site (21 in Si or Ge), this method was 0.18 eV off on average, or 14% of the gap (35% at worst), and mostly too high, where guessing mid-gap is 26% off. Any that it didn't find in the gap (5) count as at its edge. That passed our mark. The tests of the method as it's run here weren't blind: the calculation, and our rules for which values count, were refined after results on those cases had been seen, though nothing was fitted to them. Formation energies were checked only for 8 interstitial 3d metals in Si, and were 0.43 eV (16%) from measured ones on average, and mostly too low.", "formation_energies": "They are VASP's, all lowered by 0.01 eV, which is our DFT code's difference from it on single points at a charge of +1, each with its own elements. That is because VASP's PAW files here are lighter."}, "values": {"host_band_gap_in_HSE06_eV": 1.76, "stable_charges": null, "transition_levels": [{"charges": "+1/0", "above_valence_band_eV": null, "below_conduction_band_eV": null}, {"charges": "0/-1", "above_valence_band_eV": null, "below_conduction_band_eV": null}], "formation_energy_with_fermi_level_at_valence_band_top_eV": {"+1": 0.51, "0": null, "-1": 3.3}, "formation_energy_with_fermi_level_in_mid_gap_eV": null, "growth_for_these_energies": {"favours_the_defect": "most", "chemical_potentials_from_elements_at_0_K_eV": {"Ag": 0.0}, "in_equilibrium_with": ["elemental Ag"]}, "unpaired_electrons": {"+1": 0, "0": 1, "-1": 0}}, "bader_charges": {"method": "Bader's partition of r²SCAN+rVV10's density in our DFT code, on VASP's structures and spins, in units of e. They are usually much smaller than formal charges.", "by_the_cell's_charge": {"+1": {"guest": -0.08, "nearest_neighbours": [{"element": "Al", "count": 4, "mean_charge": 1.8, "in_the_perfect_crystal": 1.84}, {"element": "Sb", "count": 6, "mean_charge": -1.72, "in_the_perfect_crystal": -1.84}]}, "−1": {"guest": -0.37, "nearest_neighbours": [{"element": "Al", "count": 1, "mean_charge": 0.67, "in_the_perfect_crystal": 1.84}, {"element": "Sb", "count": 4, "mean_charge": -1.58, "in_the_perfect_crystal": -1.84}]}}}, "second_code": {"method": "Our DFT code repeated the stable states in r²SCAN+rVV10 as single points on VASP's structures and spins, with its own PAW files and its own energies of the elements. It then searched each for a lower electronic state, with the spin free and the atoms held. The structures, the band edges, any change in a larger supercell and any hydrogen-like estimate are taken from the first calculation, so those aren't checked. For a localised carrier only the closed shell at its structure was repeated, since its energy is taken from that.", "search_by_charge": {"+1": "It found no state more than 0.05 eV lower.", "−1": "It found no state more than 0.05 eV lower."}}}, "HSE06": {"method": {"name": "HSE06 supercell at one k-point, with the atoms relaxed from where r²SCAN+rVV10 left them after a search in PBEsol, and corrected for its size, with r²SCAN+rVV10's changes of energy in a larger supercell of 128 atoms at four k-points", "program": "Our DFT code, after the semilocal runs in VASP 6.6.1, with our own scripts for the search, the relaxations and the size correction", "known_error": "As it's run here, against 9 measured levels of interstitials (all in Si or Ge), this method was 0.13 eV off on average, or 12% of the gap (28% at worst), where guessing mid-gap is 26% off. Any that it didn't find in the gap (2) count as at its edge. That missed our pass mark, since it lacked over a fifth of the levels. It gave no value for 1 more. As it's run here, against 33 measured levels of 4d and 5d metals on a site (21 in Si or Ge), this method was 0.12 eV off on average, or 10% of the gap (32% at worst), and mostly too high, where guessing mid-gap is 26% off. Any that it didn't find in the gap (6) count as at its edge. That passed our mark. The tests of the method as it's run here weren't blind: the calculation, and our rules for which values count, were refined after results on those cases had been seen, though nothing was fitted to them."}, "values": {"host_band_gap_eV": 1.76, "stable_charges": [1, 0, -1], "transition_levels": [{"charges": "+1/0", "above_valence_band_eV": 1.36, "below_conduction_band_eV": 0.39}, {"charges": "0/-1", "above_valence_band_eV": 1.37, "below_conduction_band_eV": 0.39}], "capture_of_a_carrier": {"charge_before": 0, "captures": "hole", "zero_phonon_line_eV": 1.36, "relaxation_energy_eV": 0.1, "mean_phonon_energy_meV": null, "huang_rhys_factor": null, "classical_barrier_to_nonradiative_capture_eV": null, "emission_peak_if_radiative_eV": 1.26, "emission_width_at_300_K_eV": 0.17}}}, "DD-RSH-CAM": {"method": {"name": "DD-RSH-CAM supercell at one k-point, with the atoms relaxed from where r²SCAN+rVV10 left them after a search in PBEsol, and corrected for its size, with r²SCAN+rVV10's changes of energy in a larger supercell of 128 atoms at four k-points", "program": "Our DFT code, after the semilocal runs in VASP 6.6.1, with our own scripts for the search, the relaxations and the size correction", "known_error": "As it's run here, against 9 measured levels of interstitials (all in Si or Ge), this method was 0.23 eV off on average, or 20% of the gap (54% at worst), and mostly too high, where guessing mid-gap is 26% off. Any that it didn't find in the gap (2) count as at its edge. That missed our pass mark, since it lacked over a fifth of the levels. It gave no value for 1 more. As it's run here, against 31 measured levels of 4d and 5d metals on a site (21 in Si or Ge), this method was 0.17 eV off on average, or 13% of the gap (32% at worst), and mostly too high, where guessing mid-gap is 25% off. Any that it didn't find in the gap (6) count as at its edge. That passed our mark. It gave no value for 2 more. The tests of the method as it's run here weren't blind: the calculation, and our rules for which values count, were refined after results on those cases had been seen, though nothing was fitted to them."}, "values": {"host_band_gap_eV": 1.79, "stable_charges": [1, 0, -1], "transition_levels": [{"charges": "+1/0", "above_valence_band_eV": 1.4, "below_conduction_band_eV": 0.39}, {"charges": "0/-1", "above_valence_band_eV": 1.44, "below_conduction_band_eV": 0.35}], "capture_of_a_carrier": {"charge_before": 0, "captures": "hole", "zero_phonon_line_eV": 1.4, "relaxation_energy_eV": 0.09, "mean_phonon_energy_meV": null, "huang_rhys_factor": null, "classical_barrier_to_nonradiative_capture_eV": null, "emission_peak_if_radiative_eV": 1.32, "emission_width_at_300_K_eV": 0.16}}}}, "agreement": "The functionals HSE06 and DD-RSH-CAM agree that this defect can turn positive (a donor level) or negative (an acceptor level), and that it is stable at a charge of +1, 0 and −1. A level counts here however deep it is, and needn't dope the crystal. The defect has no settled list of charges in r²SCAN+rVV10. Of the levels that can be compared, (0/−1) differs most: HSE06 and DD-RSH-CAM put it 78% and 80% of the way up their gaps, and differ by 2% of the gap. Levels that aren't settled in r²SCAN+rVV10 are left out of this comparison, and may differ more. These results aren't independent: the hybrids start from r²SCAN+rVV10's structures and spins, or from each other's, and try no other charge, and r²SCAN+rVV10 takes HSE06's band edges.", "formation_energy_from_the_elements_in_mid_gap": {"about": "The guest comes from its element at 0 K, and any atom that it replaces returns to its own, so no compound limits their chemical potentials. The Fermi level is in the middle of HSE06's gap, and each method has its own lowest charge there. The elements have r²SCAN's structures and magnetic orders in each method, but for weak moments and moves worth under 0.05 eV, and any change that r²SCAN found in a larger supercell is added in each. Unless it's noted otherwise, the r²SCAN and rev-vdW-DF2 values are VASP's, shifted by our DFT code's difference from it on single points in r²SCAN. The HSE06 value comes from the same code and supercells as its levels, with no dispersion forces. The rev-vdW-DF2 value comes from single points in VASP on r²SCAN's structures and spins, at each charge within 0.5 eV of the lowest in r²SCAN. HSE06's and rev-vdW-DF2's formation energies haven't been checked against measurements.", "r²SCAN+rVV10": {"no_value": "It isn't settled in this method."}, "HSE06": {"program": "our DFT code", "charge": 1, "energy_eV": 1.33, "by_charge_with_fermi_level_at_valence_band_top_eV": {"+1": 0.46, "0": 1.82, "−1": 3.19}}, "rev-vdW-DF2": {"no_value": "It isn't settled in this method."}}, "explaining_quantities": {"about": "These are for the first supercell, and the charges that came out stable, except those whose energy is only an estimate. Each functional relaxes from the last one's structure, and stops once it's predicted to gain under 8 meV more (16 in r²SCAN, after its first step), so distances may be a few hundredths of an Å off its own minimum, or still the last one's. One k-point can split bonds that should be equal, by as much as 6% for a soft centre in a narrow gap, and so a splitting of that size doesn't show a real distortion. A guest's move off its site may be false too. Orbitals are Kohn–Sham ones at the supercell's one k-point, which misses the band edges, and count from that functional's own valence-band top with no correction for the cell's charge, so they aren't transition levels. The nearest atoms needn't all be bonded.", "host_band_edges_on_r²SCAN+rVV10's_structure_with_the_mean_potentials_aligned": {"r²SCAN+rVV10": {"valence_band_top_eV": 0.0, "conduction_band_bottom_eV": 1.42}, "HSE06": {"valence_band_top_eV": -0.26, "conduction_band_bottom_eV": 1.49}}, "host_static_permittivity_in_r²SCAN_principal_values": [11.5, 11.5, 11.5], "r²SCAN+rVV10": {"moments_and_shares": "within VASP's atomic spheres", "by_charge": {"+1": {"is_settled": false, "no_atom_moved_in_this_functional": true, "nearest_atoms_Å": {"Al": [2.73, 2.74, 2.76, 2.77], "Sb": [3.03, 3.09, 3.1, 3.11, 3.12, 3.17]}, "largest_move_of_a_host_atom_Å": 0.12, "the_cell's_moment_μB": 0, "highest_filled_orbital": {"eV": -0.14, "percent_on_the_guest": 1}, "lowest_empty_orbital": {"eV": 1.2, "percent_on_the_guest": 40}}, "0": {"is_settled": false, "nearest_atoms_Å": {"Al": [2.69, 2.69, 2.71, 2.72], "Sb": [3.11, 3.11, 3.11, 3.12, 3.13, 3.14]}, "largest_move_of_a_host_atom_Å": 0.05, "percent_of_the_trapped_carrier_on_the_guest": 40}, "-1": {"is_settled": false, "nearest_atoms_Å": {"Al": [2.53], "Sb": [2.61, 2.76, 2.79, 2.81]}, "largest_move_of_a_host_atom_Å": 2.26, "the_cell's_moment_μB": 0, "highest_filled_orbital": {"eV": 0.52, "percent_on_the_guest": 7}, "lowest_empty_orbital": {"eV": 1.75, "percent_on_the_guest": 2}}}}, "HSE06": {"moments_and_shares": "Hirshfeld's and Voronoi's, in our DFT code", "by_charge": {"+1": {"nearest_atoms_Å": {"Al": [2.74, 2.75, 2.77, 2.78], "Sb": [3.04, 3.1, 3.11, 3.11, 3.12, 3.17]}, "largest_move_of_a_host_atom_Å": 0.12, "the_cell's_moment_μB": 0, "highest_filled_orbital": {"eV": -0.18, "percent_on_the_guest": 1}, "lowest_empty_orbital": {"eV": 1.61, "percent_on_the_guest": 19}}, "0": {"no_atom_moved_in_this_functional": true, "nearest_atoms_Å": {"Al": [2.69, 2.69, 2.71, 2.72], "Sb": [3.11, 3.11, 3.11, 3.12, 3.13, 3.14]}, "largest_move_of_a_host_atom_Å": 0.05, "the_cell's_moment_μB": 1, "moment_on_the_guest_μB": 0.2, "highest_filled_orbital": {"eV": 1.32, "percent_on_the_guest": 20}, "lowest_empty_orbital": {"eV": 1.73, "percent_on_the_guest": 18}}, "-1": {"nearest_atoms_Å": {"Al": [2.53], "Sb": [2.61, 2.78, 2.8, 2.82]}, "largest_move_of_a_host_atom_Å": 2.24, "the_cell's_moment_μB": 0, "highest_filled_orbital": {"eV": 0.59, "percent_on_the_guest": 4}, "lowest_empty_orbital": {"eV": 2.1, "percent_on_the_guest": 1}}}}, "DD-RSH-CAM": {"moments_and_shares": "Hirshfeld's and Voronoi's, in our DFT code", "by_charge": {"+1": {"nearest_atoms_Å": {"Al": [2.74, 2.76, 2.77, 2.78], "Sb": [3.05, 3.1, 3.11, 3.11, 3.12, 3.17]}, "largest_move_of_a_host_atom_Å": 0.12, "the_cell's_moment_μB": 0, "highest_filled_orbital": {"eV": -0.18, "percent_on_the_guest": 1}, "lowest_empty_orbital": {"eV": 1.7, "percent_on_the_guest": 18}}, "0": {"nearest_atoms_Å": {"Al": [2.71, 2.71, 2.73, 2.73], "Sb": [3.11, 3.11, 3.11, 3.12, 3.13, 3.13]}, "largest_move_of_a_host_atom_Å": 0.07, "the_cell's_moment_μB": 1, "moment_on_the_guest_μB": 0.18, "highest_filled_orbital": {"eV": 1.31, "percent_on_the_guest": 18}, "lowest_empty_orbital": {"eV": 1.81, "percent_on_the_guest": 17}}, "-1": {"nearest_atoms_Å": {"Al": [2.54], "Sb": [2.62, 2.79, 2.81, 2.83]}, "largest_move_of_a_host_atom_Å": 2.24, "the_cell's_moment_μB": 0, "highest_filled_orbital": {"eV": 0.56, "percent_on_the_guest": 4}, "lowest_empty_orbital": {"eV": 2.14, "percent_on_the_guest": 1}}}}}, "structure": {"host": {"relaxed_in": "r²SCAN+rVV10", "relaxed_by": "our DFT code", "cell": {"a": 6.158}, "sites": [["Al", "4a", 0, 0, 0], ["Sb", "4c", 0.25, 0.25, 0.25]], "starting_structure": "a measured one from the Crystallography Open Database"}, "defect_in_r²SCAN+rVV10": {"supercell_vectors_Å": [[9.237, 0.0, -9.237], [0.0, 9.237, -9.237], [9.237, 9.237, 0.0]], "the_16_nearest_atoms_from_the_guest_by_charge_Å": {"+1, not settled": [["Al", -1.59, 1.54, -1.6], ["Al", 1.62, 1.52, 1.61], ["Al", -1.55, -1.64, 1.58], ["Al", 1.59, -1.64, -1.56], ["Sb", 0.02, 3.03, 0.01], ["Sb", -3.09, -0.07, -0.03], ["Sb", -0.01, -0.07, -3.1], ["Sb", 0.04, -0.07, 3.11], ["Sb", 3.12, -0.07, 0.03], ["Sb", 0.02, -3.17, 0.01], ["Al", -1.54, 4.55, 1.56], ["Al", 1.58, 4.54, -1.55], ["Al", -4.61, 1.47, 1.55], ["Al", 1.56, 1.47, -4.62], ["Al", -1.53, 1.47, 4.63], ["Al", 4.65, 1.47, -1.54]], "0, not settled": [["Al", 1.56, 1.53, 1.57], ["Al", -1.56, 1.54, -1.55], ["Al", -1.55, -1.58, 1.57], ["Al", 1.57, -1.58, -1.56], ["Sb", 0.01, -0.01, -3.11], ["Sb", 0.0, 3.11, 0.01], ["Sb", -3.11, -0.01, 0.01], ["Sb", 0.01, -3.12, 0.01], ["Sb", 3.13, -0.01, 0.01], ["Sb", 0.0, -0.01, 3.14], ["Al", 1.56, 4.62, -1.54], ["Al", -1.55, -1.56, -4.62], ["Al", 1.55, 1.54, -4.62], ["Al", -1.54, 4.62, 1.56], ["Al", -4.63, -1.56, -1.54], ["Al", -4.63, 1.54, 1.56]], "-1, not settled": [["Al", 1.46, -1.5, 1.43], ["Sb", -1.48, 1.49, -1.54], ["Sb", 1.7, 1.43, 1.64], ["Sb", -1.41, -1.7, 1.69], ["Sb", 1.73, -1.68, -1.45], ["Al", -2.92, 2.94, 0.07], ["Al", -2.93, -0.12, -3.0], ["Al", 0.14, 2.95, -2.98], ["Al", 0.19, 2.91, 3.21], ["Al", -2.88, -3.25, 0.13], ["Al", -2.9, -0.15, 3.23], ["Al", 3.27, 2.9, 0.13], ["Al", 0.2, -3.24, -2.94], ["Al", 3.27, -0.15, -2.95], ["Al", 3.2, -0.2, 3.15], ["Al", 0.16, -3.25, 3.21]]}}}, "notes": {"on all the methods": ["Charges from +3 to −1 were calculated, in a supercell of 54 atoms whose images lie 13.1 Å apart. There, at one mean-value k-point, away from Γ, VASP relaxed 92 defect structures with PBEsol, and then, with r²SCAN+rVV10, the best at each charge that the defect held. A relaxation stops, often at its first step in the second functional, once it is predicted to gain under 4 meV more in the first or 8 meV in the second (16 after its first step), and that gain is counted. One that runs out of steps may have up to 50 meV left. The size correction (after Kumagai and Oba) uses a static permittivity of 11.5. Of the structures in PBEsol, 72 began from random places, at charges of +1, 0 and −1. An earlier best structure at each such charge was also relaxed further in PBEsol, towards a tolerance of 0.2 meV. Where PBEsol left other forms near the best there, the lowest few were relaxed in r²SCAN+rVV10 too. Last, two in PBEsol began from the best structure of a nearby charge. That stage, with its finds carried to nearby charges, lowered the first supercell's own state by 0.15 eV at −1.", "Only its likeliest places and some random ones were calculated, so a lower one may have been missed.", "A guest that takes a host atom's site, and leaves that atom between the others, can count as this defect too, but the search often misses such forms. The values aren't compared with those of the two as separate defects, which may cost less.", "At a charge of −1 it has in effect taken one Al's site in the first supercell, so the atom without a site is the host's.", "Only the nearest neighbours are listed, so longer bonds may be left out.", "Every value leaves out spin–orbit coupling, which in r²SCAN+rVV10 narrows the host's gap by 0.21 eV (14%).", "The host was relaxed with its symmetry kept. On a coarser k-mesh that both codes took, VASP's gap with the supercell's PAW files differs from our DFT code's in HSE06 by +0.052 eV (+3.0%), and in DD-RSH-CAM by +0.204 eV (+11.4%). The conduction-band bottom is set by our DFT code's gap, so depths below it from VASP's cells would change by as much against VASP's own.", "DD-RSH-CAM's share of exact exchange comes from the electronic permittivity in r²SCAN, and wasn't made self-consistent. Fitted to the screening in the random-phase approximation on r²SCAN's bands, its inverse range is 1.14 Å⁻¹.", "The search can still miss a lower structure. In 91 settled defects of a random sample, twelve further random starting structures at each charge that they held lowered the least energy at some Fermi level by over 0.1 eV in 11, in r²SCAN's first supercell. The median of those falls was 0.4 eV (17% of the gap), and the largest 1.9 eV. Counting unstable charges too, 27 of 424 states fell by over 0.1 eV. This record's search had one more round than was tested there, and how often that still misses a structure wasn't measured.", "At a charge of −1, the search's last stage replaced its earlier state, for a gain of under 0.5 eV. That earlier state could still be the lower in a larger supercell or a hybrid.", "To scale any error here, 0.1 eV is 5.7% of this crystal's gap in HSE06. The tests and other runs of ours that the methods' notes cite mostly used earlier builds of the programs."], "on r²SCAN+rVV10": ["Aligned by the mean electrostatic potential, HSE06's valence-band top lies 0.26 eV below r²SCAN+rVV10's, and its conduction-band bottom 0.07 eV above r²SCAN+rVV10's, whose gap is 1.42 eV with the supercell's settings. Unless it is said below, a deep level stays put while those edges move, so its depth changes by that edge's shift.", "With r²SCAN+rVV10, VASP also relaxed the states that are stable or nearly so in a larger supercell, of 128 atoms whose images lie 17.4 Å apart, and corrected them likewise. That changed their energies by −0.02 eV at +1, −0.03 eV at 0, 0.00 eV at 0 with the electron trapped and −0.03 eV at −1. In that cell they and the perfect crystal were last relaxed with four k-points in place of one, which by itself changed their energies by up to 0.02 eV, except that a state with a trapped or a widely spread carrier kept one, and takes that change from a state without it. The results include those changes, while the structures and the relaxation that follows a capture are the first cell's. Any other charge takes the change of the nearest one that was repeated without a trapped carrier. Counting from the valence-band top, the first cell alone gave (+1/0) at 1.19 eV; (0/−1) unsettled at 1.62 eV. Not all of that is settled.", "The charges' crossing (+1/−1) lies 1.39 eV above the valence-band top.", "At a charge of +1, it has 4 Al at 2.73 to 2.77 Å and 6 Sb at 3.03 to 3.17 Å. At a charge of −1, it has 1 Al at 2.53 Å and 4 Sb at 2.61 to 2.81 Å, and one Al atom has moved 2.3 Å away from it. At a charge of 0 the defect has the localised electron. 40% of its orbital is on one Ag. The Ag's 4 bonds to Al, of 2.73 to 2.77 Å, shorten by 0.05 Å.", "The following capture's numbers are only for information, and aren't settled, since the energy of one of its two charges isn't. At a charge of 0 the defect can capture a hole from the valence-band top, which frees 1.20 eV. The atoms then move, by 1.9 amu^½ Å in mass-weighted distance, and give 0.08 eV to phonons, so the emission peaks at 1.12 eV. Of that relaxation, 0.03 eV is the correction for the cell's size, mostly for the ions' polarisation beyond it. The motion and its forces are only those within the cell. They relax too little within the cell for the phonons' energy to be told from noise, but by a classical estimate the band is 0.16 eV wide at half its height at 300 K. As it came, that energy is 35 meV, for a Huang–Rhys factor of 2.4, which is only for information. The two states' parabolas cross 3.7 eV up, which is the classical barrier to capture without light. Any error in HSE06's gap passes into these energies.", "Where Ag has a partly filled d or f shell, its levels are less sure, since r²SCAN misplaces such a shell.", "At a charge of 0 the electron is loosely trapped. In our tests such ones came out up to 1.1 eV deeper than in HSE06, so that charge's energy and levels aren't settled. That charge may be the lowest in mid-gap, so the energy there isn't settled.", "These numbers aren't settled, and are only for information. The charges that came out stable are +1, 0 and −1. With the Fermi level at the valence-band top, the formation energy came out at 1.71 eV at a charge of 0. A localised carrier's energy is from an orbital of the distorted cell without it, and moves with its band edge from r²SCAN to HSE06. Counted from the valence-band top, the runs put the level (+1/0) at 1.20 eV and the level (0/−1) at 1.59 eV. In mid-gap the formation energy came out at 1.39 eV.", "The chemical potentials rest on energies at 0 K in r²SCAN+rVV10, by our DFT code, of the elements, the host and any competing phases, each relaxed within its symmetry and searched for lower magnetic states in small cells. Those phases were picked from lists of known and predicted crystals by earlier calculations and learned potentials' estimates, so one may have been missed. Unmeasured cells that seem to be only the host with a little of the guest weren't counted."], "on HSE06": ["Our DFT code then relaxed the perfect cell and four of the defect's structures in HSE06, on the same lattice but without dispersion forces. The perfect cell's atoms hardly moved. The valence-band top is the perfect cell's highest level, moved by HSE06's step from its k-point to the true top, and the gap of 1.8 eV is HSE06's by our DFT code.", "At each structure's end our DFT code searched for a lower electronic state, with the net spin free. The atoms were held in that search, so it can miss a state that is lower only once they have moved. For the states that count it found none more than 0.03 eV lower.", "With r²SCAN+rVV10, VASP also relaxed the states that are stable or nearly so in a larger supercell, of 128 atoms whose images lie 17.4 Å apart, and corrected them likewise. That changed their energies by −0.02 eV at +1, 0.00 eV at 0 and −0.03 eV at −1. In that cell they and the perfect crystal were last relaxed with four k-points in place of one, which by itself changed their energies by up to 0.02 eV, except that a state with a trapped or a widely spread carrier kept one, and takes that change from a state without it. HSE06 wasn't run in that cell, and its energies at those charges are given the same changes. Any other charge takes the change of the nearest one that was repeated without a trapped carrier. Where its own electron is spread and not trapped, that state takes the change of the one without it.", "As the Fermi level rises through the gap, the defect's charge goes from +1 to 0, then −1. (+1/0) lies 1.36 eV above the valence-band top and 0.39 eV below the conduction-band bottom. (0/−1) lies 1.37 eV above the valence-band top and 0.39 eV below the conduction-band bottom.", "Counting from the valence-band top, the study from r²SCAN+rVV10's energies, in the same gap, has (+1/0) at 1.20 eV; (0/−1) unsettled at 1.59 eV. That study's energy at a charge of 0 isn't plain r²SCAN's, whose self-interaction tends to spread a carrier. The trapped electron's energy is taken from its orbital, as calculated in the same structure without that carrier. Not all of that study's levels are settled.", "At a charge of +1, it has 4 Al at 2.74 to 2.78 Å and 6 Sb at 3.04 to 3.17 Å. At a charge of 0, with one unpaired electron, it has 4 Al at 2.69 to 2.72 Å and 6 Sb at 3.11 to 3.14 Å. At a charge of −1, it has 1 Al at 2.53 Å and 4 Sb at 2.61 to 2.82 Å, and one Al atom has moved 2.2 Å away from it.", "The defect's own relaxation in HSE06 gained 0.00 eV at +1, 0.00 eV at 0 and 0.01 eV at −1. With self-interaction taken out, the study in r²SCAN traps an electron 0.56 eV from the conduction-band bottom, at a charge of 0. Methods can differ by half an eV or more on such a carrier, even on one structure.", "At a charge of 0 the defect can capture a hole from the valence-band top, which frees 1.36 eV. The atoms then move, by 1.7 amu^½ Å in mass-weighted distance, and give 0.10 eV to phonons, so the emission peaks at 1.26 eV. Of that relaxation, 0.03 eV is the correction for the cell's size, mostly for the ions' polarisation beyond it. The motion and its forces are only those within the cell. They relax too little within the cell for the phonons' energy to be told from noise, but by a classical estimate the band is 0.17 eV wide at half its height at 300 K. As it came, that energy is 36 meV, for a Huang–Rhys factor of 2.9, which is only for information. The two states' parabolas cross 3.9 eV up, which is the classical barrier to capture without light. Any error in HSE06's gap passes into these energies. This isn't the light of a transition within Ag's own d or f shells, which wasn't calculated. With so little relaxation the barrier can't be told from noise either. This hybrid's light, as it's calculated here, wasn't checked against measurement. This capture's relaxation rests on one k-point in the first supercell, and has no usable check on more. ", "Where Ag has a partly filled d or f shell, its levels are less sure, since its starting structures and spins come from semilocal functionals, and a hybrid too can misplace such a shell.", "The charge 0 is stable by only 0.01 eV, which is within this method's error, so it may not be stable at all."], "on DD-RSH-CAM": ["Our DFT code then relaxed the perfect cell and four of the defect's structures in DD-RSH-CAM, on the same lattice but without dispersion forces. The perfect cell's atoms hardly moved. The valence-band top is the perfect cell's highest level, moved by DD-RSH-CAM's step from its k-point to the true top, and the gap of 1.8 eV is DD-RSH-CAM's by our DFT code. DD-RSH-CAM's share of exact exchange falls from 100% at short range to 10% at long range, which is the inverse of the crystal's electronic permittivity, and is half way between at 0.4 Å.", "At each structure's end our DFT code searched for a lower electronic state, with the net spin free. The atoms were held in that search, so it can miss a state that is lower only once they have moved. For the states that count it found none more than 0.03 eV lower.", "With r²SCAN+rVV10, VASP also relaxed the states that are stable or nearly so in a larger supercell, of 128 atoms whose images lie 17.4 Å apart, and corrected them likewise. That changed their energies by −0.02 eV at +1, 0.00 eV at 0 and −0.03 eV at −1. In that cell they and the perfect crystal were last relaxed with four k-points in place of one, which by itself changed their energies by up to 0.02 eV, except that a state with a trapped or a widely spread carrier kept one, and takes that change from a state without it. DD-RSH-CAM wasn't run in that cell, and its energies at those charges are given the same changes. Any other charge takes the change of the nearest one that was repeated without a trapped carrier. Where its own electron is spread and not trapped, that state takes the change of the one without it.", "As the Fermi level rises through the gap, the defect's charge goes from +1 to 0, then −1. (+1/0) lies 1.40 eV above the valence-band top and 0.39 eV below the conduction-band bottom. (0/−1) lies 1.44 eV above the valence-band top and 0.35 eV below the conduction-band bottom.", "Counting from the valence-band top, the study from r²SCAN+rVV10's energies, in HSE06's gap of 1.8 eV, has (+1/0) at 1.20 eV; (0/−1) unsettled at 1.59 eV. That puts (+1/0) 0.56 eV below HSE06's conduction-band bottom. That study's energy at a charge of 0 isn't plain r²SCAN's, whose self-interaction tends to spread a carrier. The trapped electron's energy is taken from its orbital, as calculated in the same structure without that carrier. Not all of that study's levels are settled.", "At a charge of +1, it has 4 Al at 2.74 to 2.78 Å and 6 Sb at 3.05 to 3.17 Å. At a charge of 0, with one unpaired electron, it has 4 Al at 2.72 Å and 6 Sb at 3.12 Å. At a charge of −1, it has 1 Al at 2.54 Å and 4 Sb at 2.62 to 2.83 Å, and one Al atom has moved 2.2 Å away from it.", "The defect's own relaxation in DD-RSH-CAM gained 0.01 eV at +1, 0.01 eV at 0 and 0.02 eV at −1. With self-interaction taken out, the study in r²SCAN traps an electron 0.56 eV from the conduction-band bottom, at a charge of 0. Methods can differ by half an eV or more on such a carrier, even on one structure.", "At a charge of 0 the defect can capture a hole from the valence-band top, which frees 1.40 eV. The atoms then move, by 1.5 amu^½ Å in mass-weighted distance, and give 0.09 eV to phonons, so the emission peaks at 1.32 eV. Of that relaxation, 0.03 eV is the correction for the cell's size, mostly for the ions' polarisation beyond it. The motion and its forces are only those within the cell. They relax too little within the cell for the phonons' energy to be told from noise, but by a classical estimate the band is 0.16 eV wide at half its height at 300 K. As it came, that energy is 36 meV, for a Huang–Rhys factor of 2.4, which is only for information. The two states' parabolas cross 5.0 eV up, which is the classical barrier to capture without light. Any error in DD-RSH-CAM's gap passes into these energies. This isn't the light of a transition within Ag's own d or f shells, which wasn't calculated. With so little relaxation the barrier can't be told from noise either. This hybrid's light, as it's calculated here, wasn't checked against measurement. This capture's relaxation rests on one k-point in the first supercell, and has no usable check on more. ", "Where Ag has a partly filled d or f shell, its levels are less sure, since its starting structures and spins come from semilocal functionals, and a hybrid too can misplace such a shell.", "The charge 0 is stable by only 0.02 eV, which is within this method's error, so it may not be stable at all."]}, "run_times": ["HSE06 single point, with a search for lower states, in our DFT code (54 atoms): 14 s on one H200.", "HSE06 relaxation, with a search for lower states, in our DFT code (54 atoms): 13 s on one H200.", "HSE06 band edges of the host in our DFT code (2 atoms): 6 s on 16 vCPUs (AMD EPYC).", "HSE06 relaxation, with a search for lower states, in our DFT code, 4 runs (55 atoms): 294 to 533 s each on 8 vCPUs (AMD EPYC, Intel Xeon).", "DD-RSH-CAM single point, with a search for lower states, in our DFT code (54 atoms): 16 s on one H200.", "DD-RSH-CAM relaxation, with a search for lower states, in our DFT code (54 atoms): 10 s on one H200.", "DD-RSH-CAM band edges of the host in our DFT code (2 atoms): 7 s on 16 vCPUs (AMD EPYC).", "DD-RSH-CAM relaxation, with a search for lower states, in our DFT code, 4 runs (55 atoms): 410 to 1,172 s each on 8 vCPUs (Intel Xeon).", "HSE06 single point, with a search for lower states, in our DFT code (55 atoms): 94 s on 8 vCPUs (Intel Xeon).", "DD-RSH-CAM single point, with a search for lower states, in our DFT code (55 atoms): 178 s on 8 vCPUs (Intel Xeon).", "HSE06 single point of a reference in our DFT code (1 atoms): 9 s on 8 vCPUs (AMD EPYC).", "r²SCAN+rVV10 single point, with a search for lower states, in our DFT code, 4 runs (54 to 55 atoms): 72 to 165 s each on 8 vCPUs (Intel Xeon).", "r²SCAN+rVV10 single point of a reference in our DFT code (1 atoms): 4 s on 8 vCPUs (AMD EPYC)."]}